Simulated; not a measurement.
{"formula": "V2Cu3Sb4", "space_group": "P6_3/mmc", "property": "magnetic moments under pressure", "method": {"name": "r²SCAN, from cells of slightly less and more volume with the shape and atoms relaxed, at 0 K", "program": "dft", "known_error": "In our tests of r²SCAN on three strongly magnetic metals, the net moment's fall with pressure was within 12% of the measured one in two of them, but three times too small in YFe₂, and in 29 crystals whose d ln m/d ln V was 1 or more, another meta-GGA found no magnetic order in half, and typically differed by a factor of two in the rest."}, "notes": ["The values leave out spin–orbit coupling.", "The remaining notes are on the crystal's structure and ground state.", "r²SCAN can give a metal moments that are too large, or that the real one lacks, and can choose the wrong order."], "values": {"log_moment_slope_with_log_volume": 3.51, "hydrostatic_bulk_modulus_GPa": 96.9}, "structure": {"cell": {"a": 8.548, "c": 5.295}, "sites": [["V", "2a", 0, 0, 0], ["V", "2c", "1/3", "2/3", 0.25], ["Cu", "6g", 0.5, 0, 0], ["Sb", "2d", "1/3", "2/3", 0.75], ["Sb", "6h", 0.1568, 0.3136, 0.25]], "relaxed_in": "r²SCAN", "starting_structure": "a calculated one from the Materials Project"}, "ground_state": {"method": "r²SCAN", "program": "dft", "energy_above_hull_meV_per_atom": 37, "magnetic_order": "antiferromagnetic"}, "notes_on_the_results": {"notes": ["With 2% less and more volume (steps of 0.02 in ln V), and the shape and atoms relaxed, in the same magnetic order, the pressure changes by +2.04 and −1.84 GPa, which is a bulk modulus of 96.9 GPa. Each 1% of volume changes a by 0.32% and c by 0.35%.", "The integral of the spin density's size, which is 0.36 μB per atom, changes by −7.11% when squeezed and by +6.92% when stretched, so d ln m/d ln V is 3.51."]}, "run_times": {"this_property": ["r²SCAN relaxation in a fixed cell, 5 runs (18 atoms, 360 k-points, spin-polarised): from 2.0 min (1 step) to 2.6 min (3 steps) on 16 vCPUs (AMD EPYC), summing to 12 min."]}}